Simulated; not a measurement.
{"formula": "SrSi2B2O8", "space_group": "Pnma", "property": "surface energy and band edges", "of": {"face": "(0 0 1)", "termination": "2 O, with SrB2O at 0.14 Å beneath it as cut"}, "method": {"name": "r²SCAN on a slab, with HSE06 for the band edges that are marked so", "program": "dft", "known_error": "In our tests on ten faces, ionisation energies were on average 0.4 eV off in HSE06 and 0.8 in r²SCAN, and up to 1.1 and 1.7 too low (MgO), and seven faces' affinities 0.3 and 0.4 eV off on average, and up to 0.9 and 1.2; the surface energy is untested."}, "notes": ["The cut parts groups that share a corner in the crystal, and leaves the bridging O on only one of them. Such a face may bond again in a way that wasn't found, and lie much lower.", "The band edges are the crystal's own, and leave out the face's states in the gap.", "The cut breaks 6.2 B–O (1.48 Å) and 6.2 Sr–O (2.60 Å) bonds per nm², for the two new faces together.", "The slab is bare and stoichiometric. A learned potential (PET-OMat) chose its cut and starting positions, from which r²SCAN relaxed it, with its middle held. A reconstruction may have been missed.", "The remaining notes are on the crystal's structure and ground state.", "The gap in r²SCAN is typically 20 to 30% too narrow, by our tests."], "caution": "Some of these results are doubtful; see the notes after them.", "values": {"surface_energy_J_per_m2": 0.91, "ionisation_energy_eV": 7.29, "electron_affinity_eV": 1.02, "ionisation_energy_hse06_eV": 8.16, "electron_affinity_hse06_eV": 0.71, "gap_at_face_eV": 5.33, "filled_surface_states_above_valence_top_eV": 0.79, "empty_surface_states_below_conduction_bottom_eV": 0.15, "tensile_surface_stress_averaged_over_directions_N_per_m": -0.2, "outer_atoms_move_out_from_slab_middle_A": {"O": 0.04}}, "structure": {"cell": {"a": 8.154, "b": 7.93, "c": 8.94}, "sites": [["Sr", "4c", 0.1127, 0.25, 0.0786], ["Si", "8d", 0.0611, 0.059, 0.6914], ["B", "8d", 0.235, 0.0819, 0.4158], ["O", "4c", 0.3048, 0.25, 0.4124], ["O", "4c", 0.4924, 0.25, 0.8268], ["O", "8d", 0.0895, 0.0726, 0.3213], ["O", "8d", 0.1344, 0.0359, 0.8594], ["O", "8d", 0.2007, 0.0176, 0.568]], "relaxed_in": "r²SCAN", "starting_structure": "a measured one from the Crystallography Open Database", "slab": {"atoms": 156, "thickness_A": 26.8, "surface_cell": {"a": 7.93, "b": 8.15, "gamma": 90.0}}}, "ground_state": {"method": "r²SCAN", "program": "dft", "energy_above_hull_meV_per_atom": 0, "magnetic_order": "none"}, "notes_on_the_results": {"notes": ["The lowest of the face's empty states lies only 1.17 eV under the vacuum level, and so may reach well outside the face.", "The gap is wider than any in our tests, so the band edges may be off by more than in those.", "Another cut of this face gives 0.91 J/m²."]}, "run_times": {"this_property": ["The learned potential PET-OMat, first guess at the structure, which DFT may not use (52 atoms): 15 s on 4 vCPUs (AMD EPYC).", "The learned potential PET-OMat, screening and relaxations of candidate slabs, 4 runs: from 4.2 min (at most 128 atoms, 1 face) to 17 min (at most 200 atoms, 6 faces) on 16 vCPUs, summing to 42 min.", "r²SCAN relaxation in a fixed cell, 2 runs (104 atoms, 6 k-points, cell with vacuum): 2.0 min (7 steps) and 2.4 min (9 steps) on 4 vCPUs.", "r²SCAN relaxation in a fixed cell, 6 runs (6 k-points, cell with vacuum): from 25 s (104 atoms, 6 steps) to 89 s (156 atoms, 8 steps) on 16 vCPUs (AMD EPYC), summing to 5.9 min.", "r²SCAN single point, 5 runs: from 14 s (52 atoms, 3×3×3 k-mesh) to 1.9 min (104 atoms, 9 k-points, cell with vacuum) on 4 vCPUs, summing to 5.5 min.", "r²SCAN single point, 10 runs (cell with vacuum): from 13 s (104 atoms, 2 k-points) to 56 s (156 atoms, 6 k-points) on 16 vCPUs (AMD EPYC), summing to 5.2 min.", "r²SCAN single point with band energies, 5 runs: from 8 s (52 atoms, 3×3×3 k-mesh, bands at 1 k-point) to 2.7 min (156 atoms, 9 k-points, bands at 16 k-points, cell with vacuum) on 16 vCPUs (AMD EPYC), summing to 9.5 min.", "HSE06 single point with band energies (52 atoms, 3×3×3 k-mesh, bands at 1 k-point): 47 s on 32 vCPUs (AMD EPYC).", "HSE06 single point, 4 runs (104 atoms, cell with vacuum): from 64 s to 1.8 min (both of those: 4 k-points) on 16 vCPUs (AMD EPYC), summing to 5.5 min.", "Together these used 19 vCPU-hours.", "These runs were for 4 cuts of its faces together."]}}